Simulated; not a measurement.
{"property": "capture of carriers at a defect's level", "host": "α-quartz SiO₂", "formula": "SiO2", "space_group": "P3_221", "defect": "Mg on a site of Si next to an interstitial Cu", "symbol": "Mg_Si–Cu_i", "level": "(+2/+1)", "series": ["Capture at the levels of Mg_Si–Cu_i in α-quartz SiO₂", "Capture at the (+2/+1) level of Mg_Si in α-quartz SiO₂, alone and with a neighbouring defect", "Capture at the (+2/+1) level of Cu_i in α-quartz SiO₂, alone and with a neighbouring defect"], "method": "Every value is calculated by DFT, and not measured, in our plane-wave PAW DFT code. Each is under its method's name: the screened hybrid HSE06; DD-r²SCAN, which is r²SCAN with a share of 1/ε∞ = 0.417 of unscreened exact exchange; the middle-range hybrid HISS; or plain r²SCAN, whose gap is too narrow. The cell has 144 sites, on r²SCAN's lattice, with one mean-value k-point and smooth cutoffs centred on 510 eV (HSE06 and HISS) and 540 eV (DD-r²SCAN and r²SCAN). Each charge's start came from a search of many sites, shapes and spins in r²SCAN and HSE06, on an earlier build. HSE06 relaxed those starts. To find two states that a downhill path joins, one charge's structure is then given the other charge and relaxed. Each method relaxed both states at those spins, and followed each along the line through the minima, with closed shells kept unpolarised. Lower electronic states were searched for at both minima's structures, and not at the other points. The points take a looser SCF tolerance than the default, which moved a test's energy by under 0.2 meV. Where the carrier leaves its orbital on the defect, the difference of the two curves is extended as a straight line. Levels have Kumagai and Oba's correction (Phys. Rev. B 89, 195205), and count from that method's own band edges. The ions beyond the cell are added, as a second vibration that a point charge displaces, to the relaxation energies, Huang–Rhys factors, light, barriers and cross-sections. Cross-sections follow Alkauskas, Yan and Van de Walle (Phys. Rev. B 90, 075202), on each method's anharmonic curves. All take HSE06's electron–phonon coupling with the bands within 26 meV of the edge, uncorrected for the cell's charge, and a point charge's Sommerfeld factor at HSE06's harmonic mean mass. That analysis is by our own code. There is no spin–orbit coupling, dispersion term, vibrational entropy or narrowing of the gap by vibrations.", "lab_check": {"result": "This kind missed most of the marks that were set before it was compared with measurements. Only its levels passed. The figures are HSE06's, mostly for Si, Ge and GaN, and no gate oxide or silicon nitride was checked.", "levels": "Passed in HSE06 and DD-r²SCAN, and missed in the other two. 55 of 57 were found, and missed by 0.13 eV on average (10% of the gap), and by up to 0.67. DD-r²SCAN's missed by 0.13, HISS's by 0.18 and r²SCAN's by 0.28. Differences within a host missed by 0.14 eV, which is 90% of their mean size, though those over 0.2 eV had the right sign in 93% of pairs. The only three in oxides (Ga₂O₃ and ZnO) were all about 0.4 eV too shallow (34 to 71% of their depth). HSE06's gaps of GaN and AlN are 8% too narrow, and the other hybrids' 5 to 16% too wide. Oxides' gaps may be further off.", "relaxation_energies": "Missed. 20 were too large by 0.17 eV on average (53% of the measured mean), as an offset and not a factor, and the other hybrids' were larger still. In GaN about 0.07 eV of that comes from how the measured ones are defined. Changes within a host were good to 28%, and those over 0.1 eV had the right sign in 96% of pairs. Ten phonon energies were 37% too low, largely as they leave out the ions beyond the cell.", "light": "Missed. All 16 energies were too low, by 0.45 eV on average (17%; DD-r²SCAN's missed by 12% and HISS's by 11%) and by up to 1.3 in ZnO, though changes over 0.2 eV within a host all had the right sign. Ten widths in GaN were within 11% on average, but their order was unreliable.", "cross_sections": "Missed badly. 30 of 44 got a value. The 16 that release under three times their relaxation energy were off by a median factor of 10, and by up to 10⁵. The other 14 were off by a median factor of about 6,000, and by up to 10¹⁰ or more, nearly all too low, as were all 7 at attractive centres.", "barriers": "Missed. The cross-sections' own had a value for only 11, which missed by 0.02 eV on average, or as much as their size. Of the 16 classical barriers on the curves, 8 were under 0.1 eV, and the rest were 0.12 to 2.3 eV. So a high barrier or a small cross-section here doesn't show that the real capture is slow."}, "known_error": "A random sample, of 69 levels of 25 defects, was repeated in HSE06 in a cell about twice as large, at one k-point. In gaps over 2 eV the levels moved by 0.3% of the gap on average, the relaxation energies by 1.5% of their mean and the barriers by 5% of theirs. In narrower gaps those were 1.3%, 7% and 27%, the last mostly in a few cases. Cross-sections typically moved under twofold, but at worst by over 10⁵ (in Ge). By the later, fuller set of those repeats, about one in nine distances between the minima, and one in seven Huang–Rhys factors, moved by 10% or more. Searching 26 crossings in all coordinates changed their barriers by about 20% of their mean, and lowered 5 by over 0.1 eV. In a small cell, VASP's HSE06 repeated 172 sums of the two relaxation energies to 0.3% of their mean in the wider gaps, and to 0.5% in the narrower. In one more it ended in another electronic state, and was 55% higher. A barrier that rests on an extended curve is rough. Searching 61 defects again, with three times the random moves, found a lower state at 7 of their 183 stable charges (4%).", "definitions": "Q is the mass-weighted distance along the straight line from the higher charge's minimum (x = 0) to the lower's (x = 1). A charge's relaxation energy is its energy at the other's structure above its own minimum. Its phonon energy is from the cell's curvature along Q about that minimum, and its Huang–Rhys factor counts the phonons in its relaxation. A barrier on the curves is the least classical energy at which the two states meet, with the carrier at its band's edge. Tunnelling or a crossing off the line can make a real activation energy far lower, and a repulsive centre's field adds to it. Marcus's is (released − λ)²/4λ, for the mean relaxation energy λ, where the two are within twofold. A capture is inverted if it releases more than the final charge's relaxation energy. Light's energies are vertical ones, between the level and that band's edge. They're given where they lie in the gap and both charges keep the carrier on the defect, and don't show that it glows. A width is at half height, for a Gaussian. It takes one vibration along the line for all those in the cell, and so is narrower than they would give wherever soft and stiff ones both take part. A cross-section is for direct capture by many phonons alone, into one final structure, and is the coefficient over √(3kT/m), with the density-of-states mass. It leaves out capture through excited or hydrogen-like states, other vibrations, Auger capture and light, so a real one can be far larger. The carrier is taken to be in its band, though many oxides trap holes by themselves. A host's atom between the sites, with an empty site beside it, has sometimes just swung aside by about 1 Å, with its bonds whole. A small v is a vacancy.", "notes_with_values_in_HSE06_unless_they_name_another_method": ["Some of these results are doubtful; see the notes after them."], "band_gap_eV": {"HSE06": 7.82, "DD-r²SCAN": 10.58, "HISS": 8.97, "r²SCAN": 6.61}, "level_above_valence_band_eV": {"HSE06": 0.39, "DD-r²SCAN": 2.12, "HISS": 0.99, "r²SCAN": -0.43}, "distance_between_the_minima_u½Å": {"HSE06": 2.27, "DD-r²SCAN": 2.33, "HISS": 2.28, "r²SCAN": 1.56}, "longest_move_of_an_atom_Å": {"HSE06": 0.16, "DD-r²SCAN": 0.16, "HISS": 0.17, "r²SCAN": 0.09}, "part_of_each_relaxation_energy_from_ions_beyond_the_cell_eV": 0.33, "states": [{"charge": 2, "net_spin_μB": 3, "structure_in_HSE06": "One Mg lies 0.38 Å from a 4-fold site of Si, with 4 O at 1.91 to 1.95 Å. One Cu lies between the sites, with 3 O at 1.85 to 1.94 Å. Those two atoms are 2.75 Å apart.", "relaxation_is_a_rough_one_from_an_extended_curve_in": "HSE06 and r²SCAN", "relaxation_energy_eV": {"HSE06": 1.19, "DD-r²SCAN": 1.49, "HISS": 1.44, "r²SCAN": 0.56}, "phonon_energy_meV": {"HSE06": 37, "DD-r²SCAN": 40, "HISS": 40, "r²SCAN": 30}, "Huang_Rhys_factor": {"HSE06": 26.0, "DD-r²SCAN": 32.0, "HISS": 30.0, "r²SCAN": 10.0}}, {"charge": 1, "net_spin_μB": 2, "structure_in_HSE06": "One Mg lies 0.39 Å from a 4-fold site of Si, with 4 O at 1.80 to 1.98 Å. One Cu lies between the sites, with 3 O at 1.84 to 1.95 Å. Those two atoms are 2.78 Å apart.", "relaxation_energy_eV": {"HSE06": 1.11, "DD-r²SCAN": 1.6, "HISS": 1.57, "r²SCAN": 0.71}, "phonon_energy_meV": {"HSE06": 44, "DD-r²SCAN": 48, "HISS": 48, "r²SCAN": 36}, "Huang_Rhys_factor": {"HSE06": 20.0, "DD-r²SCAN": 29.0, "HISS": 29.0, "r²SCAN": 13.0}}], "electron_capture": {"reaction": "Mg_Si–Cu_i(+2) + e⁻ → Mg_Si–Cu_i(+1)", "centre": "attractive", "energy_released_eV": {"HSE06": 7.44, "DD-r²SCAN": 8.46, "HISS": 7.99, "r²SCAN": 7.03}, "barrier_rests_on_an_extended_curve_in": "HSE06, DD-r²SCAN, HISS and r²SCAN", "barrier_on_the_curves_eV": {"HSE06": "over 2.5", "DD-r²SCAN": "over 2.5", "HISS": "over 2.5", "r²SCAN": "over 2.5"}, "Marcus's_barrier_eV": {"HSE06": "over 2.5", "DD-r²SCAN": "over 2.5", "HISS": "over 2.5", "r²SCAN": "over 2.5"}, "emitted_light_eV": {"HSE06": 6.32, "DD-r²SCAN": 6.85, "HISS": 6.42, "r²SCAN": 6.32}, "its_width_at_0_K_eV": {"HSE06": 0.55, "DD-r²SCAN": 0.72, "HISS": 0.71, "r²SCAN": 0.56}, "absorbed_light_that_frees_the_carrier_eV": {"DD-r²SCAN": 9.95}, "doubts_on_the_cross_section": "In HSE06 the capture releases over three times its relaxation energy, where one vibration gives far too little, and other routes usually take over. An attractive centre often captures much faster through its hydrogen-like states.", "direct_multiphonon_cross_section_at_300_K_cm²": {"HSE06": "under 1e-24", "DD-r²SCAN": "under 1e-24", "HISS": "under 1e-24", "r²SCAN": "under 1e-24"}, "in_HSE06": {"coupling_eV_per_u½Å": 0.0044, "coupling_taken_at": "Mg_Si–Cu_i(+2)", "Sommerfeld_factor_at_300_K": 51.0}}, "hole_capture": {"reaction": "Mg_Si–Cu_i(+1) + h⁺ → Mg_Si–Cu_i(+2)", "centre": "repulsive", "energy_released_eV": {"HSE06": 0.39, "DD-r²SCAN": 2.12, "HISS": 0.99, "r²SCAN": -0.43}, "barrier_on_the_curves_eV": {"DD-r²SCAN": 0.08, "HISS": 0.04}, "Marcus's_barrier_eV": {"HSE06": 0.13, "DD-r²SCAN": 0.05, "HISS": 0.04, "r²SCAN": 0.44}, "emitted_light_eV": {"DD-r²SCAN": 0.63}, "absorbed_light_that_frees_the_carrier_eV": {"HSE06": 1.5, "DD-r²SCAN": 3.73, "HISS": 2.56, "r²SCAN": 0.28}, "doubts_on_the_cross_section": "A point charge overstates the repulsion of so heavy or weakly screened a carrier.", "direct_multiphonon_cross_section_at_300_K_cm²": {"HSE06": "under 1e-24", "DD-r²SCAN": "under 1e-24", "HISS": "under 1e-24", "r²SCAN": "under 1e-24"}, "in_HSE06": {"coupling_eV_per_u½Å": 0.0095, "coupling_taken_at": "Mg_Si–Cu_i(+2)", "Sommerfeld_factor_at_300_K": 4.2e-10}}, "agreement_between_methods": {"the_level_lies": {"in the gap's lower half": "HSE06, DD-r²SCAN and HISS", "outside the gap": "r²SCAN"}, "the_lower_barrier_on_the_curves_is": {"the hole's": "HSE06, DD-r²SCAN, HISS and r²SCAN"}, "the_electron's_capture_is": {"inverted": "HSE06, DD-r²SCAN, HISS and r²SCAN"}, "the_hole's_capture_is": {"not inverted": "HSE06, HISS and r²SCAN", "inverted": "DD-r²SCAN"}, "range_of_λ_among_the_hybrids_as_percent_of_its_mean": 28}, "atoms_in_HSE06": {"orbital_that_takes_the_carrier": "By Löwdin's projections at x = 0.5 and one k-point, which can make like atoms differ, it has 65% on O3 (mostly p), 10% on O8 (mostly p), 8% on O5 (mostly p) and 6% on O9 (mostly p), and 3% on the half of the atoms that is furthest from the defect.", "bonds_and_near_distances_that_change_most_Å_from_+2_to_+1": ["O3–Mg1 1.932 → 1.802", "O3–Si1 1.674 → 1.562", "O6–Cu1 2.435 → 2.506", "O7–Si1 1.592 → 1.636", "Si1–O9 1.588 → 1.630", "O2–Mg1 1.910 → 1.947"], "columns": "atom | place at x = 0, in Å from the defect's middle | move to x = 1, in Å | moments at x = 0 and 1, in μB | Bader charges likewise", "nearest_atoms": ["Mg1 | 0.60 1.20 -0.31 | -0.11 0.07 0.01 | 0.04 0.02 | 1.76 1.76", "Cu1 | -0.60 -1.20 0.31 | 0.06 -0.02 0.06 | 0.77 0.76 | 1.30 1.28", "O1 | -0.66 0.53 0.98 | 0.03 -0.05 0.10 | 0.08 0.08 | -1.52 -1.51", "O2 | 0.42 -0.51 -1.16 | -0.01 0.01 0.04 | 0.09 0.09 | -1.54 -1.53", "O3 | -0.02 2.84 -1.12 | -0.02 -0.01 0.10 | 0.79 0.00 | -0.96 -1.66", "O4 | -0.67 -3.14 0.39 | 0.01 -0.02 -0.01 | 0.03 0.03 | -1.61 -1.61", "O5 | 2.30 1.49 0.60 | -0.04 -0.02 -0.04 | 0.80 0.82 | -0.95 -0.94", "O6 | -2.57 -2.05 -0.84 | 0.01 0.00 -0.01 | 0.00 0.00 | -1.66 -1.67", "Si1 | -1.26 3.11 -2.21 | 0.12 -0.01 0.11 | 0.02 0.00 | 3.33 3.33", "O7 | -2.03 1.77 -2.58 | 0.03 0.02 0.04 | 0.00 0.00 | -1.67 -1.68", "O8 | -0.37 3.59 -3.44 | -0.09 0.02 -0.05 | 0.08 0.00 | -1.61 -1.68", "O9 | -2.17 4.13 -1.39 | -0.01 0.09 -0.12 | 0.05 0.00 | -1.64 -1.67"]}, "curves_in_HSE06": {"columns": "x | Q in u½Å | the cell's energy in eV above its own minimum, of Mg_Si–Cu_i(+2) | of Mg_Si–Cu_i(+1). Brackets mark a point that the curve leaves out, as one charge's electrons are changing their state there or before it, and a dash one that wasn't obtained.", "points": ["-1.79 | -4.06 | 2.597 | –", "-1.30 | -2.96 | 1.395 | –", "-0.84 | -1.92 | 0.594 | (1.832)", "-0.40 | -0.91 | 0.137 | 1.251", "0.00 | 0.00 | 0.000 | 0.780", "0.25 | 0.57 | 0.055 | 0.510", "0.50 | 1.14 | 0.218 | 0.265", "0.75 | 1.71 | 0.482 | 0.073", "1.00 | 2.27 | (0.816) | 0.000", "1.35 | 3.08 | (1.309) | 0.155", "1.69 | 3.84 | (1.846) | 0.612", "2.03 | 4.61 | – | 1.411", "2.37 | 5.40 | – | 2.610"]}, "repeats": {"HSE06_in_72_sites_at_one_k_point": {"note": "An atom ended 1.0 Å from its start. A relaxation energy is a rough one, from an extended curve.", "level_above_valence_band_eV": 0.3, "distance_u½Å": 8.34, "relaxation_energies_eV": [1.34, 1.14], "barriers_eV": {"electron": "not found, as the level stops moving", "hole": 0.27}}}, "host_crystal": {"primitive_cell_Å": ["4.9192 0.0000 0.0000", "-2.4596 4.2602 0.0000", "0.0000 0.0000 5.4160"], "supercell_matrix": [[-2, 1, 0], [-2, -3, 0], [2, 1, 2]], "nearest_image_Å": 13, "means_over_directions_in_r²SCAN": {"optical_permittivity": 2.4, "static_permittivity": 4.5, "mean_longitudinal_optical_phonon_meV": 124}, "masses_of_one_band_and_valley_in_HSE06": {"electron": {"density_of_states": 0.49, "harmonic_mean": 0.49}, "hole": {"density_of_states": 4.2, "harmonic_mean": 3.0}}}, "notes_on_the_results": {"notes_with_values_in_HSE06_unless_they_name_another_method": ["In the search for starts Mg_Si–Cu_i(+2) had another spin within 0.1 eV, so its spin is undecided.", "The search for starts, in HSE06 or r²SCAN, met a state well under its own lowest Mg_Si–Cu_i(+1), at this charge or another, in which the host had rearranged further or another defect had formed. That state wasn't taken as a start.", "In the search for starts Mg_Si–Cu_i(+1) had another spin within 0.1 eV, so its spin is undecided.", "In HSE06 the carrier moves to other atoms on the way to the conduction band, and the curves follow it. Its first orbital might give a lower barrier.", "In r²SCAN the level lies outside the gap, so one of the two charges would give up its carrier to a band.", "A level that involves a strongly relaxed state can depend on the cell. "]}, "run_times": ["HSE06 relaxation and search for lower electronic states in our DFT code, 3 runs (145 atoms): 36 to 69 s each on one H100.", "HSE06 in our DFT code: both charges' relaxations, the points of both curves, and the searches for lower electronic states, 2 runs (73 to 145 atoms): 216 to 385 s each on one H100.", "HSE06 relaxation of the perfect supercell, and band edges in the primitive cell, in our DFT code, 2 runs (72 to 144 atoms): 14 to 15 s each on one H200.", "HSE06 electron–phonon couplings with the band edges in our DFT code (145 atoms): 159 s on one H100.", "DD-r²SCAN in our DFT code: both charges' relaxations, the points of both curves, and the searches for lower electronic states (145 atoms): 394 s on one H100.", "DD-r²SCAN relaxation of the perfect supercell, and band edges in the primitive cell, in our DFT code (144 atoms): 14 s on one H200.", "HISS in our DFT code: both charges' relaxations, the points of both curves, and the searches for lower electronic states (145 atoms): 252 s on one H100.", "HISS relaxation of the perfect supercell, and band edges in the primitive cell, in our DFT code (144 atoms): 24 s on one H200.", "r²SCAN in our DFT code: both charges' relaxations, the points of both curves, and the searches for lower electronic states (145 atoms): 805 s on 32 vCPUs (Intel Xeon 6975P-C).", "r²SCAN relaxation of the perfect supercell, and band edges in the primitive cell, in our DFT code (144 atoms): 10 s on 32 vCPUs (AMD EPYC)."]}